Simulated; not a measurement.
{"formula": "Pb2MnI6", "space_group": "P-31m", "property": "magnetocrystalline anisotropy and orbital moments", "method": {"name": "r²SCAN with spin–orbit coupling, in the projected form, by second variation", "program": "dft", "known_error": "On insulators with first-row d³ or high-spin d⁵ ions in our tests, it missed the measured anisotropy by up to 0.35 meV per magnetic atom. On eight of those in the DFT code, second variation missed by up to 0.13 meV, which was half of that crystal's measured value, and gave the wrong sign for one with a tiny anisotropy. r²SCAN has no unique form for spins that can tilt. On 60 random magnets with small cells, in the DFT code but with older PAW data and coarser k-meshes, the spin–orbit part in its multicollinear form, which we trust less, differed from the projected form's by a median of 21%, and had the other sign for 6. In the projected form, second variation came within 10% of self-consistent runs for 56 of the 58 of those that had both."}, "notes": ["These values belong to the calculated collinear order, which may well not be the real one, and another order would have others.", "In the calculated order, spins are opposed in all of the Mn–Mn pairs at 6.98 Å and in none at 7.72 Å. The real crystal's pattern can be another.", "Spin–orbit coupling is added to the collinear state by second variation. In r²SCAN the spin moments within atomic spheres are Mn ±4.59 μB. This calculation leaves out the U, so its moments and gap differ from the ground state's. Without spin–orbit coupling, and on a rough k-mesh, the gap is about 2.9 eV.", "With so heavy an element, second variation can be a third off a self-consistent result.", "The anisotropy is for 0 K, and includes the dipolar energy. We haven't tested the orbital moments against measurements.", "The remaining notes are on the crystal's structure and ground state.", "In our tests on five chlorides and bromides, the gap in r²SCAN with a U was up to 1.5 eV too narrow.", "With spin–orbit coupling a gap in r²SCAN+U+rVV10 is usually too narrow, so it needn't be nearer the real one than the gap without.", "r²SCAN+U+rVV10 can choose the wrong magnetic order, or give one to a crystal that really has none."], "caution": "Some of these results are doubtful; see the notes after them.", "values": {"anisotropy_constant_MJ_per_m3": -0.031, "anisotropy_energy_meV_per_magnetic_atom": -0.071, "easy_plane_at_right_angles_to": "c", "direction_is_clear_of_the_known_error": false, "orbital_moments_μB": {"spins along c": {"Mn": 0.027}, "spins along [1 −1 0]": {"Mn": 0.028}}}, "structure": {"cell": {"a": 7.722, "c": 6.983}, "sites": [["Pb", "2c", "1/3", "2/3", 0], ["Mn", "1a", 0, 0, 0], ["I", "6k", 0.3059, 0, 0.254]], "relaxed_in": "r²SCAN+U+rVV10 (U = 1.7 eV on Mn)", "starting_structure": "a guess, made by putting other elements into another crystal's structure, and relaxing or resizing it with learned potentials"}, "ground_state": {"method": "r²SCAN+U+rVV10", "program": "dft", "energy_above_hull_meV_per_atom": 13, "magnetic_order": "antiferromagnetic", "kind_of_order_is_decided_in_this_method": false}, "notes_on_the_results": {"notes": ["The spins come out lying in the plane at right angles to c. Along c they cost 0.071 meV per magnetic atom more, so K = −0.0315 MJ/m³, to within about 0.0025 from the k-points and their smearing. In our tests on insulators semilocal functionals have missed by as much as this K, so which direction is easiest is in some doubt.", "In meV per magnetic atom, the energy along [1 −1 0] less that along c is made of −0.045 from spin–orbit coupling in second variation and −0.025 from the dipolar fields between the atoms (without a sample's shape). Half the change in each element's spin–orbit energy is Pb +0.002, Mn +0.002, I −0.035. That splits what two elements cause together equally between them, and would add up to the first part if second order were exact.", "Orbital moments are means over a site's atoms, projected on orthogonalised (Löwdin) atomic orbitals, in second variation, and positive where parallel to the atom's spin.", "The dipolar part is summed over the spin density of the run without spin–orbit coupling. It leaves out each atom's field on itself, taking an atom to be all the points that lie nearest to it. With touching spheres as the atoms, it would be −0.026 meV per magnetic atom, in place of −0.025.", "In its projected form, r²SCAN sees the spin density only along the direction that is being tested, so a tilt of the spins away from that direction has no exchange field.", "The finest k-mesh has 144 points, with a smearing of 0.05 eV. The directions are compared by their free energies at that smearing. The PAW data and the cutoff, of 528 eV, are the defaults of the DFT code.", "The remaining notes are on the crystal's structure and ground state.", "The magnetic order is undecided, since the lowest states are too close to rank with confidence.", "The ground state's band edges weren't searched for again with spin–orbit coupling, so its gap with that may be too wide."]}, "run_times": {"this_property": ["r²SCAN single point (18 atoms, 18 k-points, spin-polarised): 10 s on 8 vCPUs (Intel Xeon).", "NumPy and SciPy, dipolar sum over the spin density: 10 s on 8 vCPUs (Intel Xeon).", "r²SCAN single point with force-theorem magnetic anisotropy, continued from the converged state, 2 runs (18 atoms, 18 k-points, spin-polarised): 61 s and 1.9 min (144-point k-mesh for the non-self-consistent bands) on 8 vCPUs (Intel Xeon).", "Together these used 26 vCPU-minutes."]}}